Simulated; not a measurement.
{"formula": "Y2MgPd9", "space_group": "P4/mmm", "property": "relaxed structure and formation energy", "method": {"name": "r²SCAN", "program": "dft", "known_error": "On alloys and other crystals with few anions or none in our tests, it missed measured formation enthalpies by 0.05 eV per atom and volumes by 1.5% on average. Its competing phases and elements may have used any of our builds. Put on one zero, their energies agreed within 0.13 meV per atom in nine of ten, but about one magnetic run in fifty ended in another state."}, "notes": ["A learned potential took the relaxation's first steps, and DFT finished it. No distortion of lower symmetry was looked for, except any that an order of spins or orbitals brings, so the crystal may be unstable against one.", "The hull is built from a list of measured and predicted phases of these elements, in the same method. Most of those were relaxed by a learned potential and then loosely by DFT, which in a few left the potential's cell as it was.", "In our tests the cohesive energies of 22 transition metals missed by 0.4 eV per atom on average, and a compound carries its elements' errors in proportion.", "The states at the Fermi level are averaged over about 0.1 eV.", "A label such as Pd1 counts that element's sites, in the structure's order.", "The formation energy is relative to hcp Y (ferromagnetic in r²SCAN, unlike the real metal; the moments lower that metal by about 40 meV per Y atom), hcp Mg and fcc Pd (ferromagnetic in r²SCAN, unlike the real metal; the moments lower that metal by about 10 meV per Pd atom).", "Our list of phases has no other structure of this formula, so none was compared."], "structure": {"cell": {"a": 4.064, "c": 12.02}, "sites": [["Y", "2g", 0, 0, 0.3268], ["Mg", "1a", 0, 0, 0], ["Pd", "1c", 0.5, 0.5, 0], ["Pd", "2e", 0, 0.5, 0.5], ["Pd", "2h", 0.5, 0.5, 0.33], ["Pd", "4i", 0, 0.5, 0.1567]], "relaxed_in": "r²SCAN", "before_relaxation": {"source": "a calculated one from the Alexandria database", "space_group": "P4/mmm", "cell": {"a": 4.102, "c": 12.12}, "sites": [["Y", "2g", 0, 0, 0.3267], ["Mg", "1a", 0, 0, 0], ["Pd", "1c", 0.5, 0.5, 0], ["Pd", "2e", 0, 0.5, 0.5], ["Pd", "2h", 0.5, 0.5, 0.3298], ["Pd", "4i", 0, 0.5, 0.1567]]}}, "values": {"formation_energy_eV_per_atom": -0.732, "energy_above_hull_meV_per_atom": 13, "cohesive_energy_eV_per_atom": 4.64, "band_gap_eV": 0.0, "states_at_fermi_level_per_eV_per_atom": 0.73, "unenhanced_sommerfeld_coefficient_mJ_per_K2_per_mol_of_atoms": 1.73, "density_g_per_cm3": 9.7, "volume_Å3_per_atom": 16.54, "magnetic_order": "none", "dimensions_of_bonding": 3, "is_polar": false, "nearest_neighbours_Å": {"Mg–Pd": 2.77, "Pd–Pd": 2.77, "Y–Pd": 2.87}, "neighbours": {"Y": "12 Pd (4 at 2.87, 4 at 2.88 and 4 at 2.91 Å) [cuboctahedron]", "Mg": "12 Pd (8 at 2.77 and 4 at 2.87 Å) [cuboctahedron]", "Pd1": "8 Pd at 2.77 Å and 4 Mg at 2.87 Å [cuboctahedron]", "Pd2": "8 Pd (4 at 2.87 and 4 at 2.88 Å) and 4 Y at 2.91 Å [cuboctahedron]", "Pd3": "4 Y at 2.87 Å and 8 Pd (4 at 2.88 and 4 at 2.91 Å) [cuboctahedron]", "Pd4": "2 Mg at 2.77 Å, 8 Pd (2 at 2.77, 4 at 2.87 and 2 at 2.91 Å) and 2 Y at 2.88 Å [cuboctahedron]"}, "shortest_distances_of_other_pairs_Å": {"Y–Mg": 3.93}, "lowest_mixture_of_other_formulas": [{"formula": "YPd3", "space_group": "Pm-3m", "share_of_atoms": 0.667, "formation_energy_eV_per_atom": -0.883, "structure_is_from": "the Materials Project"}, {"formula": "MgPd3", "space_group": "I4/mmm", "share_of_atoms": 0.333, "formation_energy_eV_per_atom": -0.471, "structure_is_from": "the Materials Project"}], "energy_above_that_mixture_meV_per_atom": 13}, "notes_on_the_results": {"notes": ["The relaxed crystal is itself among the listed phases, one from Alexandria.", "No lower state came from starting with parallel or opposed spins."]}, "run_times": {"relaxation_and_ground_state": ["The learned potential PET-MAD, first guess at the structure, which DFT may not use (12 atoms): 11 s on 4 vCPUs (AMD EPYC).", "r²SCAN single point, 6 runs (12 atoms): from 11 s (144 k-points, light settings) to 27 s (432 k-points) on 4 vCPUs, summing to 1.8 min.", "r²SCAN single point, 3 runs (24 atoms, 72 k-points, spin-polarised, light settings): 13 to 23 s each on 16 vCPUs (AMD EPYC), summing to 49 s.", "r²SCAN relaxation (12 atoms, 196 k-points, 5 steps): 9 s on 16 vCPUs (AMD EPYC).", "r²SCAN single point with band energies (12 atoms, 256 k-points, bands at 115 k-points): 12 s on 16 vCPUs (AMD EPYC).", "Together these used 26 vCPU-minutes."]}}